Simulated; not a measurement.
{"formula": "BaAg2Br4", "space_group": "I-42d", "property": "orbital make-up of the electronic states", "method": {"name": "r²SCAN+rVV10, with Löwdin's projections of the states", "program": "our DFT code", "known_error": "In our tests on 61 crystals, our DFT code and VASP agreed within 0.05 eV on a centre and 1 point on a share nine times in ten, but another choice of orbitals often changes a share by 10 to 60% of itself, and typically moves a centre by 0.1 eV, or by 0.3 for an early metal's d and 0.7 for a metal's p."}, "notes": ["Our DFT code projects the states on free atoms' orbitals, made orthogonal by Löwdin's method, and our own script averages over energy, so counts and shares are approximate.", "A shell's centre is the mean energy of the middle 80% of its filled states, over all its element's atoms, and its marks are the means around their 10% and 90% points. Its count includes its share of the bonds, so a formally empty shell has one too.", "Energies are from the valence-band top, and states are counted down to −12 eV, or −17 for Ba 5p and Br 4p. A shell may have gaps between its marks, so its centre is a mean and needn't be a level. Weight in a distant band can pull a mark far out, and the centre too.", "The shares of the highest filled and the lowest empty state are means over any states that are degenerate with them. Those within 0.3 eV can differ, since a flatter band nearby can outweigh that state.", "The empty d shell of Ba is projected on for the shares, and not for the counts.", "The d shell of Ba is wide enough to take in part of the neighbours' states, so its weight in the filled states can be too high.", "These states are calculated without spin–orbit coupling, which would split Ba 5p and Br 4p.", "The remaining notes are on the crystal's structure and ground state.", "r²SCAN+rVV10 puts Cu's and Ag's filled d levels too high, so such a compound's gap is typically 1 to 2 eV too narrow, and can close."], "caution": "Some of these results are doubtful; see the notes after them.", "structure": {"cell": {"a": 9.985, "c": 8.582}, "sites": [["Ag", "8d", 0.4099, 0.25, 0.125], ["Ba", "4a", 0, 0, 0], ["Br", "16e", -0.0018, 0.6876, 0.9185]], "relaxed_in": "r²SCAN+rVV10", "starting_structure": "a calculated one from the Alexandria database"}, "values": {"filled_shells": {"Ag 4d": {"electrons_per_atom": 9.9, "centre_eV": -2.18, "lower_mark_eV": -3.5, "upper_mark_eV": -0.8}, "Ba 5p": {"electrons_per_atom": 6.0, "centre_eV": -11.98, "lower_mark_eV": -12.4, "upper_mark_eV": -11.8}, "Br 4p": {"electrons_per_atom": 5.7, "centre_eV": -2.28, "lower_mark_eV": -3.7, "upper_mark_eV": -0.6}}, "shares_within_0.3_eV_of_the_valence_band_top_percent": {"Br 4p": 57, "Ag 4d": 40, "Ba 5d": 1, "the rest": 2}, "shares_within_0.3_eV_of_the_conduction_band_bottom_percent": {"Br 4p": 8, "Ag 4d": 1, "the rest": 91}, "shares_of_the_highest_filled_state_percent": {"Br 4p": 58, "Ag 4d": 41, "Ba 5d": 1, "the rest": 1}, "shares_of_the_lowest_empty_state_percent": {"Br 4p": 5, "Ag 4d": 1, "the rest": 94}}, "ground_state": {"method": "r²SCAN+rVV10", "program": "our DFT code", "energy_above_hull_meV_per_atom": 59, "magnetic_order": "none"}, "notes_on_the_results": {"notes": ["The highest energy at which Ba 5p holds most of the states is −11.83 eV, and the next band begins 7.75 eV above that.", "The rest of the states lies in shells that aren't named, such as most elements' outer s, or in no orbital, as between the atoms. At the conduction-band bottom it is so large that the named shells are a poor description. Most metals' empty p shells aren't projected on, so their neighbours' counts and shares take in part of that weight."]}, "run_times": {"this_property": ["Our DFT code, r²SCAN+rVV10 single point with density of states, 2 runs (14 atoms, 4×4×4 k-mesh, 9×9×9 k-mesh for the density of states): 63 to 94 s each on 16 vCPUs (Intel Xeon).", "Of these, the runs added for the analysis of the shells (methods run: r²SCAN+rVV10) used 25 vCPU-minutes.", "Of these, the runs added for the analysis of the band edges (methods run: r²SCAN+rVV10) used 17 vCPU-minutes.", "A calculation may also rest on runs that weren't added for it."]}}